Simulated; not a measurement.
{"formula": "C14H10MnN6Ni", "space_group": "C2/m", "property": "lattice thermal conductivity", "of": {"temperature_K": 300}, "method": {"name": "harmonic phonons by finite displacements in r²SCAN+rVV10", "program": "Our DFT code for the forces and phonopy 4.13 for the interpolation, with our own scripts for the force constants and sums", "known_error": "In our tests of r²SCAN, 11 of 136 crystals with a measured structure had an imaginary mode, and in 7 crystals whose lowest mode was at 20i to 73i cm⁻¹, VASP's lay within 9 cm⁻¹ of it."}, "notes": ["The remaining notes are on the crystal's structure and ground state.", "Without a U, the gap in r²SCAN+rVV10 of a compound with moments on an open d shell can be several times too narrow.", "r²SCAN+rVV10 can choose the wrong magnetic order, or give one to a crystal that really has none."], "caution": "Some of these results are doubtful; see the notes after them.", "values": {"conductivity_W_per_m_K": null}, "structure": {"cell": {"a": 15.488, "b": 7.238, "c": 6.935, "beta": 107.54}, "sites": [["Mn", "2a", 0, 0, 0], ["Ni", "2d", 0, 0.5, 0.5], ["C", "4i", 0.1553, 0, 0.7805], ["C", "4i", 0.2077, 0, 0.1279], ["C", "4i", 0.2427, 0, 0.7666], ["C", "4i", 0.2969, 0, 0.127], ["C", "4i", 0.3153, 0, 0.9433], ["C", "8j", 0.0277, 0.322, 0.341], ["N", "4i", 0.1379, 0, 0.9584], ["N", "8j", 0.0424, 0.21, 0.235], ["H", "4i", 0.097, 0, 0.6461], ["H", "4i", 0.1902, 0, 0.2679], ["H", "4i", 0.2539, 0, 0.6197], ["H", "4i", 0.3512, 0, 0.2694], ["H", "4i", 0.3844, 0, 0.9376]], "relaxed_in": "r²SCAN+rVV10", "starting_structure": "a measured one from the Crystallography Open Database"}, "ground_state": {"method": "r²SCAN+rVV10", "program": "our DFT code", "energy_above_hull_meV_per_atom": 228, "magnetic_order": "antiferromagnetic"}, "notes_on_the_results": {"notes": ["No conductivity was calculated, since the Boltzmann equation needs every phonon to be real.", "There are imaginary modes at 2 of the 6 wavevectors that were calculated. The lowest calculated mode is 47i cm⁻¹ at Γ. It has 73% of its kinetic energy on C and 20% on H, and moves the atoms mostly along b. H moves furthest. So the crystal would distort at 0 K, unless zero-point motion prevents it. Heat can make such a structure stable, which harmonic phonons can't show.", "The remaining notes are on the crystal's structure and ground state.", "Its volume ends 7% smaller than in the measured structure from which it began. The calculation leaves out thermal and zero-point expansion."]}, "run_times": {"this_property": ["Our DFT code, r²SCAN+rVV10 single point, 257 runs (spin-polarised): from 48 s (64 atoms, 48 k-points) to 3.5 min (128 atoms, 24 k-points) on 16 vCPUs, summing to 8.0 h.", "Our DFT code, PBEsol+U single point, 2 runs (64 atoms, 24 k-points, spin-polarised): 15 to 18 s each on 16 vCPUs (AMD EPYC).", "Our DFT code, PBEsol+U search for the lowest filling of the orbitals (64 atoms, 4 k-points, spin-polarised, light settings): 20 s on 4 vCPUs (AMD EPYC).", "Our DFT code, PBEsol+U relaxation, 3 runs (64 atoms, spin-polarised): from 26 s (18 k-points, 2 steps) to 2.3 min (24 k-points, 19 steps) on 16 vCPUs (AMD EPYC), summing to 3.4 min.", "Our DFT code, PBEsol+U single point with band energies, 3 runs (64 atoms, 45 k-points, spin-polarised): from 47 s (bands at 28 k-points) to 68 s (bands at 52 k-points) on 16 vCPUs (AMD EPYC), summing to 2.8 min.", "Our DFT code, PBEsol+U DFPT permittivity and Born charges with their ground state (64 atoms, 24 k-points, further k-points of its own for the field's response, spin-polarised): 2.6 min on 16 vCPUs (AMD EPYC).", "phonopy, phonon spectrum and thermal properties from given force constants (32 atoms): 62 s on 4 vCPUs (Intel Xeon).", "phonopy, phonon density of states from given force constants (32 atoms): 19 s on 4 vCPUs (Intel Xeon).", "Together these used 130 vCPU-hours."]}}